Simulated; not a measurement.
{"formula": "Sc6P5S", "space_group": "C2/m", "property": "relaxed structure and formation energy", "method": {"name": "r²SCAN", "program": "dft", "known_error": "On compounds other than oxides and halides in our tests, it missed measured formation enthalpies by 0.06 eV per atom and volumes by 1.6% on average. Its competing phases and elements may have used any of our builds. Put on one zero, their energies agreed within 0.13 meV per atom in nine of ten, but about one magnetic run in fifty ended in another state."}, "notes": ["A learned potential took the relaxation's first steps, and DFT finished it. No distortion of lower symmetry was looked for, except any that an order of spins or orbitals brings, so the crystal may be unstable against one.", "The hull is built from a list of measured and predicted phases of these elements, in the same method. Most of those were relaxed by a learned potential and then loosely by DFT, which in a few left the potential's cell as it was.", "In our tests the cohesive energies of 22 transition metals missed by 0.4 eV per atom on average, and a compound carries its elements' errors in proportion.", "The states at the Fermi level are averaged over about 0.1 eV.", "A label such as Sc1 counts that element's sites, in the structure's order.", "The formation energy is relative to hcp Sc (ferromagnetic in r²SCAN, unlike the real metal; the moments lower that metal by about 40 meV per Sc atom), black P (measured enthalpies usually start from red P or else from white P, which lies higher) and orthorhombic S₈.", "Our list of phases has no other structure of this formula, so none was compared."], "values": {"formation_energy_eV_per_atom": -1.812, "energy_above_hull_meV_per_atom": 0, "cohesive_energy_eV_per_atom": 5.48, "band_gap_eV": 0.0, "states_at_fermi_level_per_eV_per_atom": 0.17, "unenhanced_sommerfeld_coefficient_mJ_per_K2_per_mol_of_atoms": 0.4, "density_g_per_cm3": 3.39, "volume_Å3_per_atom": 18.62, "magnetic_order": "none", "dimensions_of_bonding": 3, "is_polar": false, "nearest_neighbours_Å": {"Sc–P": 2.62, "Sc–S": 2.68}, "neighbours": {"Sc1": "5 P (1 at 2.62, 2 at 2.64 and 2 at 2.65 Å) and 1 S at 2.68 Å [ScP₅S octahedron]", "Sc2": "5 P (1 at 2.63 and 4 at 2.65 Å) and 1 S at 2.68 Å [ScP₅S octahedron]", "P1": "6 Sc (2 at 2.62 and 4 at 2.65 Å)", "P2": "6 Sc (2 at 2.63, 2 at 2.64 and 2 at 2.65 Å)", "P3": "6 Sc at 2.65 Å", "S": "6 Sc at 2.68 Å"}, "shortest_distances_of_other_pairs_Å": {"Sc–Sc": 3.71}, "lowest_mixture_of_other_formulas": [{"formula": "Sc5P4S", "space_group": "I4/m", "share_of_atoms": 0.833, "formation_energy_eV_per_atom": -1.831, "structure_is_from": "Alexandria"}, {"formula": "ScP", "space_group": "Fm-3m", "share_of_atoms": 0.167, "formation_energy_eV_per_atom": -1.693, "structure_is_from": "the Materials Project"}], "energy_above_that_mixture_meV_per_atom": -4}, "structure": {"cell": {"a": 6.491, "b": 11.241, "c": 6.493, "beta": 109.43}, "sites": [["Sc", "4i", 0.247, 0, 0.7527], ["Sc", "8j", 0.2473, 0.1687, 0.2478], ["P", "2a", 0, 0, 0], ["P", "4g", 0, 0.3344, 0], ["P", "4h", 0, 0.1669, 0.5], ["S", "2d", 0, 0.5, 0.5]], "relaxed_in": "r²SCAN", "before_relaxation": {"source": "a calculated one from the Alexandria database", "space_group": "C2/m", "cell": {"a": 6.49, "b": 11.231, "c": 6.489, "beta": 109.46}, "sites": [["Sc", "4i", 0.2474, 0, 0.7524], ["Sc", "8j", 0.2476, 0.1684, 0.2481], ["P", "2a", 0, 0, 0], ["P", "4g", 0, 0.3343, 0], ["P", "4h", 0, 0.1669, 0.5], ["S", "2d", 0, 0.5, 0.5]]}}, "notes_on_the_results": {"notes": ["Through its 5 P and 1 S, each Sc shares edges with 12 Sc, and corners with 6 Sc (Sc–P/S–Sc 179 to 180°).", "The relaxed crystal is itself among the listed phases, one from Alexandria.", "No lower state came from starting with parallel spins."]}, "run_times": {"relaxation_and_ground_state": ["The learned potential PET-MAD, first guess at the structure, which DFT may not use (12 atoms): 10 s on 4 vCPUs (AMD EPYC).", "r²SCAN single point, 2 runs (12 atoms): 11 s (160 k-points, light settings) and 17 s (36 k-points, spin-polarised) on 4 vCPUs (AMD EPYC).", "r²SCAN single point, 3 runs (12 atoms): from 7 s (160 k-points, spin-polarised, light settings) to 12 s (448 k-points) on 16 vCPUs (AMD EPYC), summing to 28 s.", "r²SCAN relaxation (12 atoms, 192 k-points, 5 steps): 11 s on 16 vCPUs (AMD EPYC).", "r²SCAN single point with band energies (12 atoms, 6×6×6 k-mesh, bands at 282 k-points): 13 s on 16 vCPUs (AMD EPYC).", "Together these used 16 vCPU-minutes."]}}